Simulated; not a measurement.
{"title": "Diffusion of Cr through Ru₂Al₃, by Al vacancies", "series": ["Cr in intermetallic compounds, on a host atom's site", "Guests in Ru₂Al₃, on the Al site"], "method": "Plane-wave PAW DFT in our DFT code, in a neutral periodic cell of the ideal crystal, of fixed size, at 0 K, with no zero-point energy or spin–orbit coupling. The learned potential PET-MAD-S 1.6 proposed starting structures, and gives none of the values. r²SCAN relaxed them with quicker settings: a 2×2×2 k-mesh, a smearing of 0.2 eV, coarser grids, larger cores for a host's late metals, and plane waves that fade out around 390 eV. r²SCAN's energies are single points at those structures, on a 5×5×5 mesh (interpolated from a coarser one) with that cutoff at 510 eV and a search for lower electronic and magnetic states, and are extrapolated from a smearing of 0.1 eV to none. PBEsol, RPBE and optB86b-vdW gave single points on the coarse mesh, with spin only where r²SCAN has moments and with those structures stretched to each one's own lattice, and take r²SCAN's correction for the mesh.", "search": "The potential found 27 forms and tried 99 paths between them. r²SCAN then made 25 relaxations, screened the saddles that could matter by single points, and made 3 climbing-image elastic bands, from bent starts. No saddle's vibrations were calculated. The search allows one vacancy, within 5.0 Å of the guest, and at most one host atom on a wrong site, so it leaves out clusters of vacancies. This is diffusion through the perfect lattice, while in a real film grain boundaries are often much faster.", "definitions": "The migration barrier is the highest saddle of the lowest path found on which the guest can travel without end, over the defect's lowest form. The pair has to travel as a whole, so the vacancy must also get round the guest, or leave it and come back. A binding energy is positive where the two attract. The activation energies are the highest saddle over the lone guest on its site, with and without the cost of making the vacancy, and hold at low temperature while few guests are paired. But where a vacancy costs less than the binding energy, most guests on these sites are paired in equilibrium, so the one with equilibrium vacancies counts from the pair, and equals the migration barrier. Clusters aren't allowed for. A guest that prefers another sort of site has to pay that difference too. A removed host atom goes to a reservoir at either of two limits. Each is where the host meets that pure element (hexagonal close-packed Ru; face-centred cubic Al) or, if that comes first, where the other element's vacancies cost nothing. Each method has its own limits, which are named as in r²SCAN. These are outer bounds, which ignore antisites, the host's other compounds and any that the guest would form. A relaxation volume is by how much the defect would swell the crystal at a fixed shape (which the bulk modulus also assumes), and directions are on the conventional cell's three axes.", "known_errors": "Against measurements, the main method's activation energies with equilibrium vacancies, taken at a pure element's chemical potential or midway between the two and not at these records' narrower limits, were 51% off on average (2.25 eV, and at worst 101% too high, for Mo in MoSi₂) for 10 cases in TiC, ZrC, NbC, NiAl, MoSi₂, TiSi₂, CoSi₂ and TiN, and 9 were too high. That misses our mark for the values. The other functionals erred alike. The cell's size and the search's limits explain a part. The rest, which wasn't tested, is probably that real samples are off stoichiometry, and diffuse by clusters of defects or along boundaries. So diffusion in a real film may be many decades faster. The barrier wasn't checked apart from the other terms. In tests, a final mesh 1.6 times as dense moved 9 barriers by 0.01 eV on average (0.4% of their size, and 0.03 eV at most), and 21 vacancies' formation energies by 0.03 eV on average (1.4% of their size, and 0.13 eV at most). Cells of twice the size moved 14 barriers by 0.09 eV on average (3.0% of their size, and 0.39 eV at most), and 12 vacancies' formation energies by 0.07 eV on average (2.3% of their size, and 0.29 eV at most). VASP in our DFT code's place moved 7 barriers by 0.01 eV on average (0.3% of their size, and 0.02 eV at most), and 4 vacancies' formation energies by 0.01 eV on average (0.3% of their size, and 0.02 eV at most). The search can miss a lower path or form. Of 53 routes that a test searched again, twice as hard and with other potentials, 4 ended with a saddle or a resting form over 0.1 eV lower, and 2 with one that much higher, by up to 23% of the barrier. Binding energies are less sure in proportion. The denser mesh moved 7 of them by 0.03 eV on average (9% of their size, and 0.06 eV at most), and the larger cells moved 10 by 0.04 eV (10%, and 0.14 eV at most).", "doubts": ["Some of these results are doubtful; see the notes after them."], "host": {"name": "Ru₂Al₃", "structure": "Os₂Al₃ type", "space_group": "I4/mmm (139)", "r²SCAN lattice constants, Å": [3.077, 3.077, 14.287], "r²SCAN bulk modulus, GPa": 194, "supercell": "125 sites, at least 13.01 Å from their images", "formation energy, eV per atom": {"r²SCAN": -0.77, "PBEsol": -0.67, "RPBE": -0.67, "optB86b-vdW": -0.67}, "r²SCAN mean Bader charges, e": {"Ru": -2.96, "Al": 1.98}, "r²SCAN chemical potentials, in eV from the pure elements'": {"Ru-rich": {"Ru": 0.0, "Al": -1.28}, "Al-rich": {"Ru": -1.92, "Al": 0.0}}}, "values": {"migration barrier, eV": {"r²SCAN": 0.92, "PBEsol": 0.94, "RPBE": 0.77, "optB86b-vdW": 0.83}, "vacancy's formation energy, eV": {"against pure Al": {"r²SCAN": 3.28, "PBEsol": 3.15, "RPBE": 2.9, "optB86b-vdW": 2.98}, "Ru-rich": {"r²SCAN": 2.0, "PBEsol": 2.03, "RPBE": 1.77, "optB86b-vdW": 1.87}, "Al-rich": {"r²SCAN": 3.28, "PBEsol": 3.15, "RPBE": 2.9, "optB86b-vdW": 2.98}}, "activation energy with equilibrium vacancies, eV": {"Ru-rich": {"r²SCAN": 2.87, "PBEsol": 2.63, "RPBE": 2.34, "optB86b-vdW": 2.43}, "Al-rich": {"r²SCAN": 4.15, "PBEsol": 3.75, "RPBE": 3.46, "optB86b-vdW": 3.54}}, "binding energy of the lowest pair, eV": {"r²SCAN": 0.05, "PBEsol": 0.34, "RPBE": 0.2, "optB86b-vdW": 0.27}, "activation energy at a fixed concentration of vacancies, eV": {"r²SCAN": 0.87, "PBEsol": 0.6, "RPBE": 0.57, "optB86b-vdW": 0.56}, "the path's highest hop that moves the guest": {"in which": "the guest moves 2.26 Å", "its top over the lowest pair, eV": {"r²SCAN": 0.66, "PBEsol": 0.94, "RPBE": 0.7, "optB86b-vdW": 0.83}}, "directions": "That barrier is for travel within the (0 0 1) plane or any equivalent. A vacancy that goes further than 5.0 Å from the guest wasn't tried, and might open more directions at that barrier.", "migration barrier in all three dimensions (an upper bound), eV": {"r²SCAN": 3.68, "PBEsol": 3.86, "RPBE": 3.41, "optB86b-vdW": 3.62}, "agreement": "r²SCAN, PBEsol, RPBE and optB86b-vdW put the migration barrier from 0.77 to 0.94 eV, a spread of 18% of r²SCAN's value."}, "rates": {"about": "Each is log₁₀ of a rate in s⁻¹, as ν exp(−E/kT) with that functional's energy. ν is 5.3 THz, the frequency in a sine-shaped well of the limiting hop's r²SCAN height, length and mass. That leaves out the entropy and the number of equivalent hops, which can add two or more decades, and an error of 0.1 eV is 0.75 decades at 400 °C.", "one pair's passages over the highest saddle": {"100 °C": {"r²SCAN": 0.4, "PBEsol": 0.0, "RPBE": 2.3, "optB86b-vdW": 1.5}, "400 °C": {"r²SCAN": 5.9, "PBEsol": 5.7, "RPBE": 7.0, "optB86b-vdW": 6.5}, "800 °C": {"r²SCAN": 8.4, "PBEsol": 8.3, "RPBE": 9.1, "optB86b-vdW": 8.8}}}, "the lowest form, in r²SCAN": {"form": "The guest is on a site of Al, 0.03 Å from its centre. Empty site: Al (3.0 Å from the guest).", "guest's nearest atoms' distances, Å": {"Ru": [2.44, 2.44, 2.52, 2.52, 2.88], "Al": [2.66, 2.66, 2.71, 2.71, 2.8, 3.04, 3.04, 3.1]}, "guest's Bader charge, e": 0.57, "guest's Bader volume, Å³": 11.2, "guest's moment, μB": 2.14, "relaxation volume, Å³": -6.8, "guest's moment in the other methods, μB": {"PBEsol": 0.0, "RPBE": 1.34, "optB86b-vdW": 0.68}, "atoms around the guest (x y z from it, Å)": "Ru 1.52 -1.47 1.22; Ru 1.52 1.47 1.22; Ru -1.56 -1.53 1.25; Ru -1.56 1.53 1.25; Al 1.60 -1.44 -1.57; Al 1.60 1.44 -1.57; Al -1.55 -1.52 -1.61; Al -1.55 1.52 -1.61; Al -0.04 0.00 2.80; Ru 0.00 0.00 -2.88; Al 0.00 -3.04 -0.03; Al 0.00 3.04 -0.03; Al -3.10 0.00 -0.01"}, "the highest saddle, in r²SCAN": {"on a hop in which": "an atom of Al moves 2.43 Å", "that atom's nearest atoms' distances, Å": {"Ru": [2.44, 2.44, 3.0, 3.04, 3.07, 3.09], "Cr": [2.57], "Al": [2.58, 2.59, 2.6]}, "guest's nearest atoms' distances, Å": {"Ru": [2.49, 2.49, 2.52, 2.59, 2.6], "Al": [2.57, 2.66, 2.67, 2.76, 2.86, 2.94, 3.04, 3.1]}, "guest's Bader charge, e": 0.62, "guest's Bader volume, Å³": 10.8, "guest's moment, μB": 2.01, "relaxation volume, Å³": -6.6, "guest's moment in the other methods, μB": {"PBEsol": 0.95, "RPBE": 1.44, "optB86b-vdW": 1.13}, "atoms around the guest (x y z from it, Å)": "Ru 1.59 -1.47 1.23; Ru -1.49 1.50 1.32; Ru -1.49 -1.55 1.32; Al 2.35 0.73 -0.73; Ru 1.55 1.49 1.44; Ru 0.12 0.03 -2.60; Al -1.51 -1.58 -1.53; Al -1.54 1.56 -1.53; Al 1.63 -1.63 -1.52; Al 0.02 -0.05 2.86; Al 0.14 2.94 -0.01; Al -3.04 -0.03 0.07; Al 0.04 -3.10 0.07"}, "path": {"about": "Energies here are r²SCAN's with the quicker settings, over form A, which is the lowest with the final ones. These hops can be repeated without end, and each round advances the guest by 1.54 Å along [0 1 0] on average.", "forms": {"A": {"energy, eV": 0.0, "form": "The guest is on a site of Al, 0.03 Å from its centre. Empty site: Al (3.0 Å from the guest)."}, "B": {"energy, eV": 0.08, "form": "The guest is on a site of Al, 0.22 Å from its centre. Empty site: Al (2.5 Å from the guest)."}}, "hops": [{"from": "A", "to": "B", "in which": "an atom of Al moves 2.43 Å", "top, eV": 0.92}, {"from": "B", "to": "B", "in which": "the guest moves 2.26 Å", "top, eV": 0.69}, {"from": "B", "to": "A", "in which": "an atom of Al moves 2.43 Å", "top, eV": 0.92}]}, "notes_on_the_results": {"doubts": ["A host atom's hop limits the path, and atoms can take wrong sites well under its top. Cycles with two host atoms on wrong sites weren't tried, so the barrier is an upper bound."]}, "run_times": ["r²SCAN relaxation of the perfect supercell, in our DFT code (125 atoms): 48 s on 16 vCPUs (AMD EPYC).", "r²SCAN single points at the full cutoff, on the fine mesh with a search for lower electronic states, and on the coarse mesh, in our DFT code, 8 runs (124 to 125 atoms): 28 to 39 s each on one H100.", "single points in PBEsol, RPBE, optB86b-vdW, in our DFT code, 4 runs (124 to 125 atoms): 14 to 140 s each on one H100.", "relaxations of a reference crystal or molecule in each functional, in our DFT code, 8 runs (1 to 5 atoms): 6 to 80 s each on 8 vCPUs (AMD EPYC, AMD EPYC 9755, Intel Xeon).", "a search for forms and paths with the learned potential PET-MAD-S 1.6, which only proposes structures (124 atoms): 938 s on 8 vCPUs (Intel Xeon).", "a stretch of the search for the lowest path, which is many r²SCAN relaxations and elastic bands, in our DFT code (124 atoms): 198 s on one H100.", "a search for single sites' forms with the learned potential PET-MAD-S 1.6, which only proposes structures, 2 runs (124 to 125 atoms): 188 to 643 s each on 4 vCPUs (AMD EPYC).", "r²SCAN relaxations of one site, in our DFT code, 2 runs (124 to 125 atoms): 258 to 356 s each on 8 vCPUs (AMD EPYC, AMD EPYC 9755)."]}